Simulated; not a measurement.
{"material": "amorphous SiO₂/largely crystalline HfO₂ with an oxide layer of 75% W and 25% Nb", "family": "dipole layers between amorphous silica and largely crystalline hafnia", "design": {"dopant": "W", "codopant": "Nb", "share": 25}, "added_cations_1e14_per_cm2": {"Nb": 1.81, "W": 5.44}, "method": "Learned potentials made this structure. NEP89 quenched the two films, and PET-MAD relaxed them, and then, with every mass set to 25 u, melted the middle of the stack at 5000 K, held it at 3200 K for 4.5 ps, cooled it to 1400 K in 9 ps and then to 100 K, and relaxed it. r²SCAN at 500 eV (PAW, Γ point, dipole correction) then relaxed it for up to 12 steps, towards 0.12 eV/Å. Atoms tagged 0 stayed where the potentials put them, and those tagged 2 moved as one body. The undoped stacks' and crystalline oxides' values were calculated beforehand in the DFT code, with the same PAW files. A threshold shift is the vacuum step of a blank, which is the same stack with a layer of HfO₂, less this stack's.", "check_against_measurements": "This method missed its check: for six elements, differences between mean shifts were 0.32 V off, where 0.25 was allowed and predicting no change gives 0.44. That supports a large change's direction, and not its size. The other quantities are unchecked. No measured shift was compared for Nb. No measured shift was compared for W.", "limits": "There is no silicon channel, gate metal or fixed charge, and the layer was put at the interface by hand. The potentials have no explicit long-range electrostatics. PET-MAD's energies favour large dipoles more than r²SCAN's do, so it probably exaggerates differences between layers. The slab's free faces can set its gap. The melt's height is fixed by an assumed volume for each oxide, which the added thickness mostly repeats.", "note": "This is one small glass. Its step scatters from glass to glass by 0.6 to 1.2 V, depending on the layer, so only the mean of many is a prediction. A state's shares are as the DFT code divides it among the atoms, and another division would give other shares.", "zero_of_the_shifts": "The blank only adds HfO₂ to HfO₂, which should shift nothing, yet its vacuum step lies 0.26 ± 0.05 V from that of the stack with no layer, for an unknown cause. So the zero of these shifts is unsure by about that much, and those from the blank were mostly more negative than the measured ones. This layer's mean shift is negative from the blank and positive from the stack with no layer, so the calculation doesn't show which way it moves a threshold.", "threshold_shift_of_all_cells_V": {"mean": -0.154, "standard_error": 0.077, "cells": 127, "mean_from_the_stack_with_no_layer": 0.11}, "r2SCAN": {"vacuum_step_hafnia_less_silica_eV": -1.126, "slab_gap_eV": 3.096, "highest_filled_state_shares": {"O": 0.95, "Si": 0.0, "Hf": 0.05, "W": 0.0, "Nb": 0.0}, "lowest_empty_state_shares": {"O": 0.36, "Si": 0.0, "Hf": 0.05, "W": 0.51, "Nb": 0.07}, "threshold_shift_V": -0.698, "largest_force_left_eV_per_angstrom": 0.682, "dopants": {"Nb": {"effective_coordination_number": 4.64, "oxygen_bond_angstrom": 1.904, "share_of_its_oxygens_on_Si": 0.2, "share_of_its_oxygens_on_Hf": 0.4}, "W": {"effective_coordination_number": 4.49, "oxygen_bond_angstrom": 1.833, "share_of_its_oxygens_on_Si": 0.14, "share_of_its_oxygens_on_Hf": 0.52}}, "Si_O_Si_bridges": 45, "oxygens_on_one_Si": 6, "O_O_bonds": 0}, "structure_from_the_learned_potentials": {"cell_angstrom": [10.5, 10.5, 30.0], "elements": "O Si O O O O O O Si Si O O O Si O O O Si O O Si O O O Si Si O Si Si Si Si O O O O O O Si Si O Si O Si O O O O O Si Si O O O Si O O O Si O O Si O Si O O Si Si O O O O O Hf O O O Hf O O O O O O O O O Hf O Hf O O O O O O O Hf O O O O O Hf O Hf O O O Hf O Hf Hf Hf O O O Hf O Hf Hf O O O Hf Hf O Hf O Hf O O Hf O O O Hf O Hf Hf Hf O Hf O O O O O O O O O O O O W O O Nb O O W O Nb W O O O W O O W O W O O", "tags": "1100001100011111010100011011000110001000100101011100010010010101011010002121112222112222121221221112211112122222121211112112212221221111121221111111111111111111111111111111111", "positions_angstrom": [[7.667, 6.187, 11.349], [0.734, 1.216, 9.111], [7.84, 9.416, 5.542], [8.157, 5.403, 7.332], [1.144, 0.239, 5.789], [3.814, 4.537, 5.53], [6.301, 8.361, 10.214], [6.69, 0.667, 9.622], [5.002, 1.686, 6.065], [2.759, 5.348, 6.492], [5.724, 2.92, 5.319], [3.58, 1.532, 11.393], [4.306, 10.037, 9.738], [3.148, 0.095, 10.755], [4.665, 3.849, 12.364], [2.586, 5.42, 12.154], [7.448, 3.324, 8.84], [8.996, 5.216, 11.194], [1.737, 1.59, 7.911], [5.976, 1.506, 12.434], [8.158, 5.497, 5.704], [0.932, 2.723, 5.591], [3.029, 6.828, 5.911], [9.298, 5.148, 9.601], [1.118, 4.9, 12.69], [9.995, 9.21, 8.595], [9.702, 8.995, 10.222], [10.158, 2.596, 11.445], [6.322, 9.556, 6.108], [4.019, 7.942, 6.526], [8.679, 4.283, 8.382], [5.594, 5.788, 9.73], [0.338, 9.337, 12.583], [1.177, 5.092, 6.391], [6.14, 9.698, 7.726], [0.122, 8.522, 5.546], [9.483, 5.487, 15.842], [4.744, 5.787, 8.388], [5.435, 4.437, 5.773], [9.903, 0.354, 8.644], [4.154, 5.373, 12.658], [5.652, 0.36, 5.448], [0.051, 3.935, 6.169], [2.922, 9.57, 11.985], [9.838, 3.474, 7.564], [5.372, 2.831, 10.118], [8.956, 8.503, 7.582], [1.687, 0.295, 10.075], [9.662, 9.882, 11.632], [6.291, 2.158, 8.975], [4.578, 7.365, 7.963], [5.369, 8.294, 5.694], [9.338, 4.465, 5.215], [6.214, 6.807, 10.844], [8.583, 6.984, 5.304], [2.973, 9.179, 6.436], [0.256, 2.532, 9.93], [1.333, 9.26, 6.393], [5.412, 1.902, 7.61], [0.807, 3.323, 12.365], [9.041, 8.372, 5.96], [6.044, 1.859, 18.845], [1.845, 1.586, 6.291], [5.106, 6.563, 12.027], [5.596, 4.886, 7.335], [4.887, 2.448, 11.602], [5.87, 9.737, 9.336], [3.397, 1.702, 5.882], [9.755, 1.037, 11.699], [3.217, 5.222, 8.075], [0.969, 8.95, 7.95], [6.674, 5.241, 5.074], [6.325, 7.703, 24.499], [0.741, 8.728, 18.774], [10.281, 5.964, 24.872], [0.422, 0.738, 17.137], [4.841, 7.556, 20.803], [9.365, 2.405, 21.24], [2.223, 9.46, 24.92], [5.028, 9.452, 24.869], [2.542, 4.205, 23.096], [10.322, 4.216, 22.909], [4.032, 9.483, 21.179], [6.017, 9.74, 14.382], [2.224, 5.954, 24.914], [7.798, 0.706, 23.108], [6.324, 0.703, 24.496], [7.47, 9.457, 24.926], [10.228, 4.368, 20.439], [10.328, 0.707, 22.912], [9.164, 9.425, 21.339], [10.274, 2.468, 24.863], [2.548, 0.705, 23.104], [3.733, 5.859, 21.263], [5.078, 7.697, 22.911], [7.8, 7.71, 23.115], [2.603, 9.558, 19.431], [4.929, 7.387, 16.409], [9.101, 6.067, 21.194], [5.071, 4.202, 22.903], [2.218, 2.459, 24.914], [8.151, 9.689, 12.318], [5.076, 0.892, 20.741], [6.674, 10.15, 20.306], [4.542, 2.244, 17.622], [10.33, 7.721, 22.92], [7.924, 3.186, 17.278], [7.794, 4.211, 23.103], [3.662, 5.954, 23.386], [7.465, 2.456, 24.914], [8.912, 5.96, 23.399], [1.074, 4.209, 24.492], [2.732, 5.439, 19.411], [5.077, 0.699, 22.908], [4.383, 4.274, 19.234], [5.027, 5.948, 24.864], [4.421, 9.407, 16.216], [6.828, 5.858, 17.772], [10.438, 7.85, 20.702], [7.621, 6.256, 19.697], [5.023, 2.455, 24.862], [3.358, 7.595, 19.407], [8.002, 1.149, 14.415], [1.08, 7.71, 24.502], [1.074, 0.709, 24.497], [1.464, 3.827, 19.636], [3.663, 9.456, 23.391], [7.47, 5.953, 24.924], [8.908, 2.46, 23.389], [6.216, 6.002, 21.096], [10.28, 9.468, 24.883], [3.658, 2.456, 23.385], [4.015, 2.513, 21.299], [9.822, 2.833, 18.953], [6.344, 7.889, 19.469], [7.841, 2.287, 19.55], [1.272, 0.995, 19.546], [6.32, 4.204, 24.491], [10.298, 0.507, 20.849], [8.916, 9.46, 23.403], [2.548, 7.708, 23.108], [5.494, 4.042, 20.888], [3.92, 0.562, 19.092], [0.979, 6.139, 20.377], [4.703, 0.864, 16.292], [0.794, 9.547, 15.131], [6.569, 9.612, 17.532], [6.599, 2.277, 21.206], [4.798, 4.019, 16.612], [2.678, 9.406, 17.278], [0.687, 7.295, 16.442], [2.304, 5.498, 17.385], [3.307, 9.171, 14.578], [8.798, 7.947, 19.306], [0.863, 2.175, 18.053], [7.041, 5.223, 15.39], [9.269, 5.32, 18.508], [5.29, 5.632, 15.87], [1.989, 1.039, 13.706], [8.859, 3.607, 11.587], [7.01, 0.259, 13.369], [4.288, 5.601, 14.257], [0.921, 5.311, 16.146], [7.578, 9.4, 18.94], [1.23, 9.423, 21.057], [1.297, 5.125, 14.306], [8.818, 0.381, 19.218], [8.195, 4.889, 16.996], [9.249, 9.151, 17.079], [10.331, 5.715, 12.032], [1.903, 9.857, 13.607], [0.495, 3.577, 16.742], [0.476, 9.03, 16.906], [7.462, 4.206, 19.913], [2.577, 2.435, 17.64]]}, "structure_after_r2SCAN": {"cell_angstrom": [10.5, 10.5, 30.0], "elements": "O Si O O O O O O Si Si O O O Si O O O Si O O Si O O O Si Si O Si Si Si Si O O O O O O Si Si O Si O Si O O O O O Si Si O O O Si O O O Si O O Si O Si O O Si Si O O O O O Hf O O O Hf O O O O O O O O O Hf O Hf O O O O O O O Hf O O O O O Hf O Hf O O O Hf O Hf Hf Hf O O O Hf O Hf Hf O O O Hf Hf O Hf O Hf O O Hf O O O Hf O Hf Hf Hf O Hf O O O O O O O O O O O O W O O Nb O O W O Nb W O O O W O O W O W O O", "tags": "1100001100011111010100011011000110001000100101011100010010010101011010002121112222112222121221221112211112122222121211112112212221221111121221111111111111111111111111111111111", "positions_angstrom": [[7.57, 6.19, 11.362], [0.732, 1.22, 9.11], [7.84, 9.416, 5.542], [8.157, 5.403, 7.332], [1.144, 0.239, 5.789], [3.814, 4.537, 5.53], [6.276, 8.381, 10.18], [6.647, 0.699, 9.634], [5.002, 1.686, 6.065], [2.759, 5.348, 6.492], [5.724, 2.92, 5.319], [3.562, 1.589, 11.429], [4.283, 10.062, 9.815], [3.121, 0.139, 10.834], [4.519, 3.99, 12.265], [2.402, 5.496, 12.073], [7.448, 3.324, 8.84], [8.882, 5.212, 11.18], [1.737, 1.59, 7.911], [6.003, 1.793, 12.358], [8.158, 5.497, 5.704], [0.932, 2.723, 5.591], [3.029, 6.828, 5.911], [9.247, 5.17, 9.603], [0.984, 4.899, 12.623], [9.995, 9.21, 8.595], [9.674, 8.978, 10.189], [10.089, 2.597, 11.384], [6.322, 9.556, 6.108], [4.019, 7.942, 6.526], [8.679, 4.283, 8.382], [5.602, 5.786, 9.714], [0.257, 9.306, 12.51], [1.177, 5.092, 6.391], [6.14, 9.698, 7.726], [0.122, 8.522, 5.546], [8.883, 4.752, 15.596], [4.744, 5.787, 8.388], [5.435, 4.437, 5.773], [9.903, 0.354, 8.644], [3.98, 5.496, 12.548], [5.652, 0.36, 5.448], [0.051, 3.935, 6.169], [2.836, 9.656, 12.093], [9.838, 3.474, 7.564], [5.285, 2.892, 10.047], [8.956, 8.503, 7.582], [1.682, 0.327, 10.095], [9.592, 9.881, 11.583], [6.261, 2.188, 8.977], [4.578, 7.365, 7.963], [5.369, 8.294, 5.694], [9.338, 4.465, 5.215], [6.147, 6.848, 10.819], [8.583, 6.984, 5.304], [2.973, 9.179, 6.436], [0.211, 2.547, 9.882], [1.333, 9.26, 6.393], [5.412, 1.902, 7.61], [0.735, 3.322, 12.296], [9.041, 8.372, 5.96], [5.129, 1.551, 18.692], [1.845, 1.586, 6.291], [4.945, 6.668, 11.917], [5.596, 4.886, 7.335], [4.823, 2.578, 11.554], [5.832, 9.767, 9.34], [3.397, 1.702, 5.882], [9.719, 1.039, 11.646], [3.217, 5.222, 8.075], [0.969, 8.95, 7.95], [6.674, 5.241, 5.074], [5.417, 7.262, 24.275], [-0.192, 8.359, 18.576], [9.373, 5.524, 24.648], [-0.303, 0.4, 17.014], [3.952, 7.14, 20.615], [8.492, 1.983, 21.009], [1.315, 9.02, 24.695], [4.12, 9.011, 24.644], [1.634, 3.765, 22.871], [9.414, 3.776, 22.685], [3.106, 9.059, 21.009], [5.878, 9.804, 13.951], [1.316, 5.514, 24.689], [6.89, 0.266, 22.884], [5.416, 0.263, 24.271], [6.562, 9.016, 24.701], [9.346, 3.926, 20.252], [9.42, 0.267, 22.688], [8.245, 8.973, 21.062], [9.366, 2.027, 24.639], [1.64, 0.265, 22.88], [2.875, 5.404, 21.068], [4.17, 7.257, 22.686], [6.892, 7.27, 22.89], [1.679, 9.122, 19.296], [4.236, 7.275, 16.549], [8.224, 5.645, 20.963], [4.163, 3.762, 22.678], [1.31, 2.019, 24.69], [8.058, 9.752, 12.167], [4.203, 0.457, 20.504], [5.81, 9.698, 20.341], [3.854, 2.236, 17.328], [9.422, 7.281, 22.695], [7.034, 2.801, 17.066], [6.886, 3.771, 22.878], [2.754, 5.514, 23.162], [6.557, 2.016, 24.69], [8.004, 5.52, 23.174], [0.166, 3.768, 24.268], [1.876, 5.02, 19.294], [4.169, 0.258, 22.683], [3.59, 3.886, 18.999], [4.119, 5.507, 24.64], [3.705, 9.338, 16.674], [6.064, 5.487, 17.563], [9.568, 7.412, 20.452], [6.74, 5.843, 19.488], [4.115, 2.015, 24.637], [2.438, 7.154, 19.27], [7.906, 1.058, 14.42], [0.172, 7.27, 24.278], [0.166, 0.269, 24.273], [0.618, 3.385, 19.459], [2.755, 9.015, 23.167], [6.562, 5.513, 24.699], [8.0, 2.02, 23.165], [5.335, 5.564, 20.884], [9.372, 9.028, 24.659], [2.75, 2.016, 23.16], [3.126, 2.062, 21.034], [9.006, 2.421, 18.721], [5.467, 7.489, 19.322], [6.999, 1.904, 19.298], [0.503, 0.559, 19.46], [5.412, 3.764, 24.266], [9.45, 0.076, 20.636], [8.008, 9.02, 23.179], [1.64, 7.268, 22.883], [4.666, 3.591, 20.69], [3.35, -0.314, 18.765], [0.101, 5.684, 20.195], [4.04, 0.722, 16.141], [0.384, 9.284, 14.995], [5.804, 9.363, 17.552], [5.749, 1.833, 20.992], [3.966, 3.942, 16.29], [1.777, 9.049, 17.212], [-0.124, 6.918, 16.209], [1.584, 5.208, 17.295], [2.981, 9.058, 14.749], [7.92, 7.53, 19.019], [0.152, 1.859, 17.9], [6.409, 4.996, 15.261], [8.448, 4.95, 18.273], [4.674, 5.611, 15.876], [1.756, 0.952, 13.952], [8.778, 3.593, 11.542], [6.948, 0.386, 13.182], [4.009, 5.813, 14.128], [0.304, 5.066, 15.971], [6.744, 9.01, 18.977], [0.317, 8.945, 20.928], [1.049, 5.033, 14.252], [7.945, -0.001, 19.054], [7.47, 4.469, 16.733], [8.524, 8.894, 16.577], [10.191, 5.722, 12.026], [1.729, 9.79, 13.665], [0.034, 3.192, 16.615], [-0.266, 8.728, 16.645], [6.643, 3.801, 19.71], [1.955, 1.883, 17.736]]}, "run_times": ["melt and quench of 2 cells with the learned potential PET-MAD, 64 runs (175 atoms): 2,221 to 6,387 s each on 4 vCPUs (AMD EPYC, Intel Xeon).", "r²SCAN relaxation, 128 runs (175 atoms): 112 to 1,471 s each on 16 vCPUs (AMD EPYC, Intel Xeon).", "HSE06 single point, 4 runs (175 atoms): 628 to 1,194 s each on 16 vCPUs (AMD EPYC, Intel Xeon)."]}